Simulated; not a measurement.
{"formula": "HfTe3", "space_group": "Cmcm", "property": "electric field gradients and quadrupole couplings", "method": {"name": "r²SCAN+rVV10", "program": "dft", "known_error": "In our tests on 74 crystals, 83 quadrupole couplings of various elements lay typically 10% from the measured ones, and within 25% four times in five, though small ones can be far off."}, "notes": ["The gradients are for atoms at rest. Vzz is the tensor's principal value of largest size. A coupling is the size of eQVzz/h, for the isotope's tabulated quadrupole moment Q (Stone, IAEA, INDC(NDS)-0833, 2021). A site's number counts its element's sites in the structure's order.", "Spin–orbit coupling is left out, which can move the gradients at and beside Hf and Te. In our tests it moved some heavy elements' by next to nothing, and Bi's in Bi₂Se₃ by over half."], "caution": "Some of these results are doubtful; see the notes after them.", "values": {"sites": {"Hf": {"Vzz_1e21_V_per_m2": 5.26, "asymmetry": 0.28, "Vzz_axis": "along a", "isotope": "177Hf", "quadrupole_coupling_size_MHz": 429, "highest_NQR_line_MHz": 91.1}, "Te1": {"Vzz_1e21_V_per_m2": 6.1, "asymmetry": 0.78}, "Te2": {"Vzz_1e21_V_per_m2": 55.8, "asymmetry": 0.06}}}, "structure": {"cell": {"a": 5.892, "b": 20.447, "c": 3.927}, "sites": [["Hf", "4c", 0, 0.1681, 0.25], ["Te", "4c", 0, 0.7247, 0.25], ["Te", "8g", 0.24, 0.9136, 0.25]], "relaxed_in": "r²SCAN+rVV10", "starting_structure": "a calculated one from the Alexandria database"}, "ground_state": {"method": "r²SCAN+rVV10", "program": "dft", "energy_above_hull_meV_per_atom": 19, "magnetic_order": "none"}, "notes_on_the_results": {"notes": ["At Te1 and Te2, a coarser mesh of k-points may change the gradient by up to a quarter, or by 0.04 × 10²¹ V/m² where it is small.", "The remaining notes are on the crystal's structure and ground state.", "Another structure of this formula, one from the Materials Project in space group P2_1/m, lies 6 meV per atom below the crystal."]}, "run_times": {"this_property": ["r²SCAN+rVV10 single point with electric field gradients, 2 runs (8 atoms): 19 s (768 k-points) and 28 s (1,650 k-points) on 16 vCPUs (AMD EPYC)."]}}